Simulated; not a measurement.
{"formula": "ScMgSn3", "space_group": "Pbcm", "property": "electric field gradients and quadrupole couplings", "method": {"name": "r²SCAN", "program": "dft", "known_error": "In our tests on 74 crystals, 83 quadrupole couplings of various elements lay typically 10% from the measured ones, and within 25% four times in five, though small ones can be far off."}, "notes": ["The gradients are for atoms at rest. Vzz is the tensor's principal value of largest size. A coupling is the size of eQVzz/h, for the isotope's tabulated quadrupole moment Q (Stone, IAEA, INDC(NDS)-0833, 2021). A site's number counts its element's sites in the structure's order.", "Spin–orbit coupling is left out, which can move the gradients at and beside Sn. In our tests it moved some heavy elements' by next to nothing, and Bi's in Bi₂Se₃ by over half.", "The remaining notes are on the crystal's structure and ground state.", "r²SCAN puts grey tin, the reference for Sn, about 0.1 eV per atom too far below white tin, the metal (against the real difference in Mehl et al., arXiv:2010.07168). So a metal's formation energy can be about 0.1 eV too high for each Sn atom, as our fit to measured intermetallics also finds, with a wide scatter. That changes its energy above the hull only where elemental Sn is a competing phase."], "caution": "Some of these results are doubtful; see the notes after them.", "values": {"sites": {"Sc": {"Vzz_1e21_V_per_m2": 0.5, "asymmetry": 0.71, "Vzz_axis": "along c (towards a neighbouring Sn)", "isotope": "45Sc", "quadrupole_coupling_size_MHz": 2.68, "highest_NQR_line_MHz": 0.544}, "Mg": {"Vzz_1e21_V_per_m2": 0.79, "asymmetry": 0.03, "isotope": "25Mg", "quadrupole_coupling_size_MHz": 3.78, "highest_NQR_line_MHz": 1.13}, "Sn1": {"Vzz_1e21_V_per_m2": -6.28, "asymmetry": 0.38}, "Sn2": {"Vzz_1e21_V_per_m2": 22.7, "asymmetry": 0.07}, "Sn3": {"Vzz_1e21_V_per_m2": -13.6, "asymmetry": 0.18}}}, "structure": {"cell": {"a": 12.77, "b": 5.999, "c": 6.176}, "sites": [["Sc", "4d", 0.1855, 0.0054, 0.25], ["Mg", "4c", 0.3851, 0.25, 0], ["Sn", "4c", 0.9995, 0.25, 0], ["Sn", "4d", 0.2233, 0.5049, 0.25], ["Sn", "4d", 0.4112, 0.7992, 0.25]], "relaxed_in": "r²SCAN", "starting_structure": "a calculated one from the Alexandria database"}, "ground_state": {"method": "r²SCAN", "program": "dft", "energy_above_hull_meV_per_atom": 69, "magnetic_order": "none"}, "notes_on_the_results": {"notes": ["At Sc, a coarser mesh of k-points changes the gradient by 8%.", "At Mg, Sn1, Sn2 and Sn3, a coarser mesh of k-points may change the gradient by up to a quarter, or by 0.04 × 10²¹ V/m² where it is small."]}, "run_times": {"this_property": ["r²SCAN single point with electric field gradients, 2 runs (20 atoms): 24 s (196 k-points) and 65 s (432 k-points) on 16 vCPUs (Intel Xeon)."]}}